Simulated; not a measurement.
{"formula": "Ag2Mn3V3O12", "space_group": "C2/c", "property": "infrared spectrum", "method": {"name": "r²SCAN+U (U = 1.7 eV on Mn and 1 eV on V), from the harmonic vibrations at Γ and the Born charges, with those charges from Berry phases, and with the electronic permittivity in HSE06", "program": "dft", "known_error": "In our tests of r²SCAN on 200 measured infrared and Raman lines of 41 crystals, half of the frequencies were within 1.6% and nine in ten within 7%, soft ones worst, but no intensity was compared with a measurement; none of those tests was on a magnet."}, "notes": ["In our tests HSE06's electronic permittivity was 5% below the measured one in MnO, and 7 to 25% below PBEsol+U's in four oxides.", "By symmetry, the optical modes are 27Ag + 30Bg, seen in Raman spectra alone; and 29Au + 31Bu, seen in infrared spectra alone.", "Only a few kinds of bond are examined in naming a mode's motion, so it may also stretch others.", "The magnetic order has less symmetry than the atoms, and the modes are averaged over its domains, so any splitting that it causes is left out.", "The lines are at their harmonic, transverse frequencies. Stability away from Γ wasn't calculated. Intensities are areas, averaged over directions and for a mole of the formula as it's written. A relative one has the largest as 100, and is null where symmetry forbids the line. Brackets give the direction of the field that is absorbed. Only the main shares of the kinetic energy are given.", "The remaining notes are on the crystal's structure and ground state.", "In our tests on oxides of divalent Mn or Ni, the gap in r²SCAN with a U was mostly too narrow, by up to 1.8 eV.", "r²SCAN+U can choose the wrong magnetic order, or give one to a crystal that really has none."], "caution": "Some of these results are doubtful; see the notes after them.", "values": {"infrared_active_lines": 60, "strongest_line_cm-1": 746, "its_intensity_km_per_mol": 3726, "total_intensity_km_per_mol": 17858, "highest_polar_longitudinal_frequency_cm-1": 889, "lines": [{"frequency_cm-1": 39, "symmetry": "Ag", "relative_intensity": null, "raman_active": true, "kinetic_energy": "Ag 99%"}, {"frequency_cm-1": 40, "symmetry": "Au (∥ b)", "relative_intensity": 0, "raman_active": false, "kinetic_energy": "Ag 99%"}, {"frequency_cm-1": 45, "symmetry": "Au (∥ b)", "relative_intensity": 0, "raman_active": false, "kinetic_energy": "Ag 88%"}, {"frequency_cm-1": 47, "symmetry": "Bu (⊥ b)", "relative_intensity": 0, "raman_active": false, "kinetic_energy": "Ag 89%"}, {"frequency_cm-1": 65, "symmetry": "Bu (⊥ b)", "relative_intensity": 0, "raman_active": false, "kinetic_energy": "Ag 89%"}, {"frequency_cm-1": 73, "symmetry": "Bg", "relative_intensity": null, "raman_active": true, "kinetic_energy": "Ag 80%"}, {"frequency_cm-1": 74, "symmetry": "Bu (⊥ b)", "relative_intensity": 0, "raman_active": false, "kinetic_energy": "Ag 81%"}, {"frequency_cm-1": 80, "symmetry": "Bg", "relative_intensity": null, "raman_active": true, "kinetic_energy": "Ag 85%"}, {"frequency_cm-1": 84, "symmetry": "Au (∥ b)", "relative_intensity": 0, "raman_active": false, "kinetic_energy": "Ag 81%"}, {"frequency_cm-1": 86, "symmetry": "Bu (⊥ b)", "relative_intensity": 0, "raman_active": false, "kinetic_energy": "Ag 77%"}, {"frequency_cm-1": 92, "symmetry": "Au (∥ b)", "relative_intensity": 0, "raman_active": false, "kinetic_energy": "Ag 61%, O 18%"}, {"frequency_cm-1": 99, "symmetry": "Ag", "relative_intensity": null, "raman_active": true, "kinetic_energy": "O 46%, V 29%, Mn 24%", "motion": "shifts VO₄ groups"}, {"frequency_cm-1": 103, "symmetry": "Bu (⊥ b)", "relative_intensity": 0, "raman_active": false, "kinetic_energy": "Ag 65%"}, {"frequency_cm-1": 108, "symmetry": "Au (∥ b)", "relative_intensity": 0, "raman_active": false, "kinetic_energy": "O 39%, Mn 31%, V 23%"}, {"frequency_cm-1": 110, "symmetry": "Bg", "relative_intensity": null, "raman_active": true, "kinetic_energy": "Mn 54%, O 33%"}, {"frequency_cm-1": 113, "symmetry": "Ag", "relative_intensity": null, "raman_active": true, "kinetic_energy": "O 40%, V 30%, Mn 30%", "motion": "shifts VO₄ groups"}, {"frequency_cm-1": 115, "symmetry": "Bu (⊥ b)", "relative_intensity": 0, "raman_active": false, "kinetic_energy": "Mn 44%, V 25%, O 23%"}, {"frequency_cm-1": 116, "symmetry": "Bg", "relative_intensity": null, "raman_active": true, "kinetic_energy": "Mn 38%, O 33%, V 26%"}, {"frequency_cm-1": 126, "symmetry": "Bg", "relative_intensity": null, "raman_active": true, "kinetic_energy": "Mn 38%, O 30%, V 29%"}, {"frequency_cm-1": 132, "symmetry": "Ag", "relative_intensity": null, "raman_active": true, "kinetic_energy": "O 43%, Mn 38%, V 19%"}, {"frequency_cm-1": 133, "symmetry": "Au (∥ b)", "relative_intensity": 0, "raman_active": false, "kinetic_energy": "O 65%, Ag 17%"}, {"frequency_cm-1": 143, "symmetry": "Au (∥ b)", "relative_intensity": 0, "raman_active": false, "kinetic_energy": "Mn 43%, O 39%"}, {"frequency_cm-1": 144, "symmetry": "Bg", "relative_intensity": null, "raman_active": true, "kinetic_energy": "O 61%, V 33%", "motion": "shifts VO₄ groups"}, {"frequency_cm-1": 149, "symmetry": "Bu (⊥ b)", "relative_intensity": 2, "raman_active": false, "kinetic_energy": "O 41%, Mn 38%"}, {"frequency_cm-1": 150, "symmetry": "Bg", "relative_intensity": null, "raman_active": true, "kinetic_energy": "Mn 49%, O 37%"}, {"frequency_cm-1": 154, "symmetry": "Ag", "relative_intensity": null, "raman_active": true, "kinetic_energy": "Mn 54%, O 25%, V 21%"}, {"frequency_cm-1": 154, "symmetry": "Ag", "relative_intensity": null, "raman_active": true, "kinetic_energy": "O 94%", "motion": "turns VO₄ groups"}, {"frequency_cm-1": 155, "symmetry": "Bu (⊥ b)", "relative_intensity": 0, "raman_active": false, "kinetic_energy": "O 54%, V 23%, Mn 22%"}, {"frequency_cm-1": 161, "symmetry": "Bg", "relative_intensity": null, "raman_active": true, "kinetic_energy": "O 41%, V 30%"}, {"frequency_cm-1": 162, "symmetry": "Au (∥ b)", "relative_intensity": 0, "raman_active": false, "kinetic_energy": "O 54%, V 26%, Mn 16%", "motion": "shifts VO₄ groups"}, {"frequency_cm-1": 163, "symmetry": "Bu (⊥ b)", "relative_intensity": 2, "raman_active": false, "kinetic_energy": "O 48%, Mn 31%, V 16%"}, {"frequency_cm-1": 167, "symmetry": "Au (∥ b)", "relative_intensity": 0, "raman_active": false, "kinetic_energy": "O 62%, Mn 21%, V 16%"}, {"frequency_cm-1": 178, "symmetry": "Bg", "relative_intensity": null, "raman_active": true, "kinetic_energy": "O 41%, Mn 35%, V 24%"}, {"frequency_cm-1": 179, "symmetry": "Bu (⊥ b)", "relative_intensity": 1, "raman_active": false, "kinetic_energy": "O 49%, V 33%, Mn 16%", "motion": "shifts VO₄ groups"}, {"frequency_cm-1": 186, "symmetry": "Bu (⊥ b)", "relative_intensity": 8, "raman_active": false, "kinetic_energy": "O 58%, Mn 29%"}, {"frequency_cm-1": 190, "symmetry": "Bg", "relative_intensity": null, "raman_active": true, "kinetic_energy": "O 84%", "motion": "turns VO₄ groups"}, {"frequency_cm-1": 192, "symmetry": "Ag", "relative_intensity": null, "raman_active": true, "kinetic_energy": "O 47%, Mn 42%"}, {"frequency_cm-1": 192, "symmetry": "Au (∥ b)", "relative_intensity": 2, "raman_active": false, "kinetic_energy": "O 66%, V 18%"}, {"frequency_cm-1": 198, "symmetry": "Bu (⊥ b)", "relative_intensity": 0, "raman_active": false, "kinetic_energy": "O 78%, Mn 16%", "motion": "turns VO₄ groups"}, {"frequency_cm-1": 198, "symmetry": "Ag", "relative_intensity": null, "raman_active": true, "kinetic_energy": "O 55%, V 26%, Mn 19%"}, {"frequency_cm-1": 199, "symmetry": "Bu (⊥ b)", "relative_intensity": 1, "raman_active": false, "kinetic_energy": "O 70%, Mn 19%", "motion": "turns VO₄ groups"}, {"frequency_cm-1": 203, "symmetry": "Bg", "relative_intensity": null, "raman_active": true, "kinetic_energy": "O 53%, Mn 40%"}, {"frequency_cm-1": 204, "symmetry": "Au (∥ b)", "relative_intensity": 8, "raman_active": false, "kinetic_energy": "Mn 53%, O 31%, V 16%"}, {"frequency_cm-1": 209, "symmetry": "Bg", "relative_intensity": null, "raman_active": true, "kinetic_energy": "O 55%, V 35%"}, {"frequency_cm-1": 217, "symmetry": "Ag", "relative_intensity": null, "raman_active": true, "kinetic_energy": "O 47%, Mn 35%, V 19%"}, {"frequency_cm-1": 218, "symmetry": "Bu (⊥ b)", "relative_intensity": 11, "raman_active": false, "kinetic_energy": "Mn 45%, O 36%, V 17%"}, {"frequency_cm-1": 222, "symmetry": "Ag", "relative_intensity": null, "raman_active": true, "kinetic_energy": "O 41%, Mn 36%, V 23%"}, {"frequency_cm-1": 222, "symmetry": "Au (∥ b)", "relative_intensity": 3, "raman_active": false, "kinetic_energy": "O 56%, Mn 40%", "motion": "stretches Mn–O"}, {"frequency_cm-1": 230, "symmetry": "Bg", "relative_intensity": null, "raman_active": true, "kinetic_energy": "O 49%, Mn 38%"}, {"frequency_cm-1": 237, "symmetry": "Au (∥ b)", "relative_intensity": 3, "raman_active": false, "kinetic_energy": "O 76%"}, {"frequency_cm-1": 249, "symmetry": "Ag", "relative_intensity": null, "raman_active": true, "kinetic_energy": "O 60%, Mn 31%"}, {"frequency_cm-1": 252, "symmetry": "Bu (⊥ b)", "relative_intensity": 3, "raman_active": false, "kinetic_energy": "O 58%, Mn 27%, V 15%"}, {"frequency_cm-1": 252, "symmetry": "Bg", "relative_intensity": null, "raman_active": true, "kinetic_energy": "O 51%, Mn 48%", "motion": "stretches Mn–O"}, {"frequency_cm-1": 253, "symmetry": "Au (∥ b)", "relative_intensity": 0, "raman_active": false, "kinetic_energy": "O 49%, Mn 44%"}, {"frequency_cm-1": 259, "symmetry": "Ag", "relative_intensity": null, "raman_active": true, "kinetic_energy": "O 76%, Mn 21%", "motion": "turns VO₄ groups"}, {"frequency_cm-1": 263, "symmetry": "Bu (⊥ b)", "relative_intensity": 1, "raman_active": false, "kinetic_energy": "O 73%, Mn 22%"}, {"frequency_cm-1": 275, "symmetry": "Bg", "relative_intensity": null, "raman_active": true, "kinetic_energy": "O 62%, Mn 32%", "motion": "stretches Mn–O"}, {"frequency_cm-1": 288, "symmetry": "Bu (⊥ b)", "relative_intensity": 9, "raman_active": false, "kinetic_energy": "O 77%, Mn 15%"}, {"frequency_cm-1": 291, "symmetry": "Ag", "relative_intensity": null, "raman_active": true, "kinetic_energy": "O 88%", "motion": "bends VO₄ groups"}, {"frequency_cm-1": 302, "symmetry": "Bg", "relative_intensity": null, "raman_active": true, "kinetic_energy": "O 56%, V 25%, Mn 18%"}, {"frequency_cm-1": 308, "symmetry": "Bu (⊥ b)", "relative_intensity": 1, "raman_active": false, "kinetic_energy": "O 65%, V 21%"}, {"frequency_cm-1": 315, "symmetry": "Au (∥ b)", "relative_intensity": 1, "raman_active": false, "kinetic_energy": "O 64%, Mn 19%, V 17%", "motion": "stretches Mn–O"}, {"frequency_cm-1": 318, "symmetry": "Bu (⊥ b)", "relative_intensity": 8, "raman_active": false, "kinetic_energy": "O 54%, Mn 26%, V 20%"}, {"frequency_cm-1": 322, "symmetry": "Ag", "relative_intensity": null, "raman_active": true, "kinetic_energy": "O 88%", "motion": "bends VO₄ groups"}, {"frequency_cm-1": 325, "symmetry": "Au (∥ b)", "relative_intensity": 1, "raman_active": false, "kinetic_energy": "O 79%", "motion": "bends VO₄ groups"}, {"frequency_cm-1": 325, "symmetry": "Bg", "relative_intensity": null, "raman_active": true, "kinetic_energy": "O 69%, V 17%"}, {"frequency_cm-1": 336, "symmetry": "Ag", "relative_intensity": null, "raman_active": true, "kinetic_energy": "O 48%, Mn 29%, V 23%", "motion": "stretches Mn–O"}, {"frequency_cm-1": 340, "symmetry": "Bg", "relative_intensity": null, "raman_active": true, "kinetic_energy": "O 93%", "motion": "bends VO₄ groups"}, {"frequency_cm-1": 343, "symmetry": "Ag", "relative_intensity": null, "raman_active": true, "kinetic_energy": "O 92%", "motion": "bends VO₄ groups"}, {"frequency_cm-1": 345, "symmetry": "Bu (⊥ b)", "relative_intensity": 8, "raman_active": false, "kinetic_energy": "O 72%, Mn 19%", "motion": "bends VO₄ groups"}, {"frequency_cm-1": 347, "symmetry": "Au (∥ b)", "relative_intensity": 0, "raman_active": false, "kinetic_energy": "O 73%, Mn 18%", "motion": "bends VO₄ groups"}, {"frequency_cm-1": 351, "symmetry": "Au (∥ b)", "relative_intensity": 0, "raman_active": false, "kinetic_energy": "O 85%", "motion": "bends VO₄ groups"}, {"frequency_cm-1": 352, "symmetry": "Bg", "relative_intensity": null, "raman_active": true, "kinetic_energy": "O 89%", "motion": "bends VO₄ groups"}, {"frequency_cm-1": 356, "symmetry": "Bu (⊥ b)", "relative_intensity": 5, "raman_active": false, "kinetic_energy": "O 95%", "motion": "bends VO₄ groups"}, {"frequency_cm-1": 361, "symmetry": "Bu (⊥ b)", "relative_intensity": 3, "raman_active": false, "kinetic_energy": "O 88%", "motion": "bends VO₄ groups"}, {"frequency_cm-1": 364, "symmetry": "Au (∥ b)", "relative_intensity": 0, "raman_active": false, "kinetic_energy": "O 81%, V 15%", "motion": "bends VO₄ groups"}, {"frequency_cm-1": 365, "symmetry": "Bg", "relative_intensity": null, "raman_active": true, "kinetic_energy": "O 65%, Mn 19%, V 16%", "motion": "bends VO₄ groups"}, {"frequency_cm-1": 365, "symmetry": "Ag", "relative_intensity": null, "raman_active": true, "kinetic_energy": "O 90%", "motion": "bends VO₄ groups"}, {"frequency_cm-1": 373, "symmetry": "Au (∥ b)", "relative_intensity": 0, "raman_active": false, "kinetic_energy": "O 96%", "motion": "bends VO₄ groups"}, {"frequency_cm-1": 374, "symmetry": "Ag", "relative_intensity": null, "raman_active": true, "kinetic_energy": "O 92%", "motion": "bends VO₄ groups"}, {"frequency_cm-1": 376, "symmetry": "Bu (⊥ b)", "relative_intensity": 9, "raman_active": false, "kinetic_energy": "O 74%, Mn 15%", "motion": "bends VO₄ groups"}, {"frequency_cm-1": 382, "symmetry": "Bg", "relative_intensity": null, "raman_active": true, "kinetic_energy": "O 92%", "motion": "bends VO₄ groups"}, {"frequency_cm-1": 384, "symmetry": "Bu (⊥ b)", "relative_intensity": 0, "raman_active": false, "kinetic_energy": "O 88%", "motion": "bends VO₄ groups"}, {"frequency_cm-1": 385, "symmetry": "Au (∥ b)", "relative_intensity": 2, "raman_active": false, "kinetic_energy": "O 82%", "motion": "bends VO₄ groups"}, {"frequency_cm-1": 396, "symmetry": "Bg", "relative_intensity": null, "raman_active": true, "kinetic_energy": "O 82%, V 17%", "motion": "bends VO₄ groups"}, {"frequency_cm-1": 399, "symmetry": "Ag", "relative_intensity": null, "raman_active": true, "kinetic_energy": "O 83%", "motion": "bends VO₄ groups"}, {"frequency_cm-1": 401, "symmetry": "Au (∥ b)", "relative_intensity": 2, "raman_active": false, "kinetic_energy": "O 99%", "motion": "bends VO₄ groups"}, {"frequency_cm-1": 410, "symmetry": "Bg", "relative_intensity": null, "raman_active": true, "kinetic_energy": "O 86%", "motion": "bends VO₄ groups"}, {"frequency_cm-1": 443, "symmetry": "Ag", "relative_intensity": null, "raman_active": true, "kinetic_energy": "O 92%", "motion": "bends VO₄ groups"}, {"frequency_cm-1": 453, "symmetry": "Bg", "relative_intensity": null, "raman_active": true, "kinetic_energy": "O 86%", "motion": "bends VO₄ groups"}, {"frequency_cm-1": 453, "symmetry": "Bu (⊥ b)", "relative_intensity": 8, "raman_active": false, "kinetic_energy": "O 90%", "motion": "bends VO₄ groups"}, {"frequency_cm-1": 461, "symmetry": "Ag", "relative_intensity": null, "raman_active": true, "kinetic_energy": "O 82%", "motion": "bends VO₄ groups"}, {"frequency_cm-1": 475, "symmetry": "Au (∥ b)", "relative_intensity": 1, "raman_active": false, "kinetic_energy": "O 85%", "motion": "bends VO₄ groups"}, {"frequency_cm-1": 688, "symmetry": "Bu (⊥ b)", "relative_intensity": 66, "raman_active": false, "kinetic_energy": "O 61%, V 38%", "motion": "stretches V–O antisymmetrically"}, {"frequency_cm-1": 706, "symmetry": "Au (∥ b)", "relative_intensity": 3, "raman_active": false, "kinetic_energy": "O 65%, V 35%", "motion": "stretches V–O antisymmetrically"}, {"frequency_cm-1": 706, "symmetry": "Bu (⊥ b)", "relative_intensity": 23, "raman_active": false, "kinetic_energy": "O 63%, V 37%", "motion": "stretches V–O antisymmetrically"}, {"frequency_cm-1": 711, "symmetry": "Au (∥ b)", "relative_intensity": 91, "raman_active": false, "kinetic_energy": "O 66%, V 33%", "motion": "stretches V–O antisymmetrically"}, {"frequency_cm-1": 715, "symmetry": "Bg", "relative_intensity": null, "raman_active": true, "kinetic_energy": "O 63%, V 37%", "motion": "stretches V–O antisymmetrically"}, {"frequency_cm-1": 715, "symmetry": "Ag", "relative_intensity": null, "raman_active": true, "kinetic_energy": "O 70%, V 30%", "motion": "stretches V–O antisymmetrically"}, {"frequency_cm-1": 738, "symmetry": "Bu (⊥ b)", "relative_intensity": 40, "raman_active": false, "kinetic_energy": "O 69%, V 30%", "motion": "stretches V–O antisymmetrically"}, {"frequency_cm-1": 742, "symmetry": "Bg", "relative_intensity": null, "raman_active": true, "kinetic_energy": "O 69%, V 31%", "motion": "stretches V–O antisymmetrically"}, {"frequency_cm-1": 746, "symmetry": "Bu (⊥ b)", "relative_intensity": 100, "raman_active": false, "kinetic_energy": "O 64%, V 35%", "motion": "stretches V–O antisymmetrically"}, {"frequency_cm-1": 747, "symmetry": "Au (∥ b)", "relative_intensity": 23, "raman_active": false, "kinetic_energy": "O 70%, V 30%", "motion": "stretches V–O antisymmetrically"}, {"frequency_cm-1": 754, "symmetry": "Bg", "relative_intensity": null, "raman_active": true, "kinetic_energy": "O 69%, V 31%", "motion": "stretches V–O antisymmetrically"}, {"frequency_cm-1": 775, "symmetry": "Ag", "relative_intensity": null, "raman_active": true, "kinetic_energy": "O 69%, V 31%", "motion": "stretches V–O antisymmetrically"}, {"frequency_cm-1": 777, "symmetry": "Ag", "relative_intensity": null, "raman_active": true, "kinetic_energy": "O 72%, V 28%", "motion": "stretches V–O antisymmetrically"}, {"frequency_cm-1": 779, "symmetry": "Bg", "relative_intensity": null, "raman_active": true, "kinetic_energy": "O 67%, V 33%", "motion": "stretches V–O antisymmetrically"}, {"frequency_cm-1": 785, "symmetry": "Au (∥ b)", "relative_intensity": 0, "raman_active": false, "kinetic_energy": "O 87%", "motion": "stretches V–O"}, {"frequency_cm-1": 786, "symmetry": "Bu (⊥ b)", "relative_intensity": 9, "raman_active": false, "kinetic_energy": "O 70%, V 30%", "motion": "stretches V–O antisymmetrically"}, {"frequency_cm-1": 801, "symmetry": "Au (∥ b)", "relative_intensity": 0, "raman_active": false, "kinetic_energy": "O 93%", "motion": "stretches V–O"}, {"frequency_cm-1": 801, "symmetry": "Ag", "relative_intensity": null, "raman_active": true, "kinetic_energy": "O 95%", "motion": "stretches V–O"}, {"frequency_cm-1": 813, "symmetry": "Ag", "relative_intensity": null, "raman_active": true, "kinetic_energy": "O 88%", "motion": "stretches V–O"}, {"frequency_cm-1": 818, "symmetry": "Bu (⊥ b)", "relative_intensity": 16, "raman_active": false, "kinetic_energy": "O 92%", "motion": "stretches V–O"}, {"frequency_cm-1": 818, "symmetry": "Bg", "relative_intensity": null, "raman_active": true, "kinetic_energy": "O 95%", "motion": "stretches V–O"}, {"frequency_cm-1": 830, "symmetry": "Bg", "relative_intensity": null, "raman_active": true, "kinetic_energy": "O 70%, V 30%", "motion": "stretches V–O antisymmetrically"}, {"frequency_cm-1": 861, "symmetry": "Au (∥ b)", "relative_intensity": 0, "raman_active": false, "kinetic_energy": "O 81%, V 19%", "motion": "stretches V–O"}, {"frequency_cm-1": 873, "symmetry": "Ag", "relative_intensity": null, "raman_active": true, "kinetic_energy": "O 75%, V 24%", "motion": "stretches V–O antisymmetrically"}]}, "structure": {"cell": {"a": 11.863, "b": 13.162, "c": 6.831, "beta": 111.93}, "sites": [["Ag", "4a", 0, 0, 0], ["Ag", "4e", 0, 0.4967, 0.25], ["Mn", "4e", 0, 0.7703, 0.25], ["Mn", "8f", 0.209, 0.3394, 0.6197], ["V", "4e", 0, 0.2066, 0.25], ["V", "8f", 0.2279, 0.3883, 0.1209], ["O", "8f", 0.0411, 0.2781, 0.4817], ["O", "8f", 0.1146, 0.1271, 0.2525], ["O", "8f", 0.1216, 0.099, 0.8233], ["O", "8f", 0.1575, 0.4951, 0.6019], ["O", "8f", 0.1613, 0.3262, 0.8806], ["O", "8f", 0.2154, 0.3183, 0.3272]], "relaxed_in": "r²SCAN+U (U = 1.7 eV on Mn and 1 eV on V)", "starting_structure": "a calculated one from the Materials Project"}, "ground_state": {"method": "r²SCAN+U", "program": "dft", "energy_above_hull_meV_per_atom": 2, "magnetic_order": "ferromagnetic"}, "notes_on_the_results": {"notes": ["The second strongest line, at 711 cm⁻¹, is 91% as strong as the strongest, so a small error could make them change places.", "The Born charges, as means over directions and each element's atoms, are 1.36 for Ag, 2.95 for Mn, 4.14 for V and −2.00 for O. A line's dipole needn't follow from the mean Born charges, since their principal values run from 1.10 to 1.84 for Ag, from 2.16 to 3.67 for Mn, from 2.59 to 4.95 for V and from −4.65 to −0.66 for O.", "The remaining notes are on the crystal's structure and ground state.", "A distortion to a lower symmetry shifts atoms by up to 0.08 Å, which is averaged out in the structure that is given."]}, "run_times": {"this_property": ["r²SCAN+U finite-difference Γ-point phonons with their ground state (40 atoms, 90 k-points, spin-polarised): 3.1 h on 16 vCPUs (Intel Xeon).", "r²SCAN+U single point with Berry-phase polarisation, 121 runs (40 atoms, 150 k-points, spin-polarised): 2.0 to 9.6 min each on 16 vCPUs, summing to 11 h.", "HSE06 single point (40 atoms, 18 k-points, spin-polarised): 21 min on 16 vCPUs (Intel Xeon).", "HSE06 DFPT permittivity and Born charges with their ground state (40 atoms, 18 k-points, further k-points of its own for the field's response, spin-polarised): 41 min on 32 vCPUs (Intel Xeon).", "Together these used 255 vCPU-hours."]}}